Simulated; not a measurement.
{"formula": "(NH4)2MgF4", "space_group": "P2_1/c", "property": "Bader charges", "method": {"name": "r²SCAN+rVV10, with Bader's analysis of the density", "program": "our DFT code", "known_error": "In our tests on over 100 crystals, our DFT code's and VASP's mean charges of an element differed by 0.01 e in the median, and by about 0.3 e at most, in perchlorates, where our DFT code's match a calculation with all the electrons."}, "notes": ["A Bader charge is not an oxidation state: in a salt it's usually smaller, and in an alloy it also counts how the atoms share the space.", "Our own script averages the atoms' charges, and gives any maximum of the density on a bond between two like atoms of a non-metal or metalloid to those atoms.", "The remaining notes are on the crystal's structure and ground state.", "The gap in r²SCAN+rVV10 is typically 20 to 30% too narrow, by our tests."], "values": {"mean_charges_e": {"N": -1.21, "H": 0.51, "Mg": 1.79, "F": -0.87}, "mean_basin_volumes_Å3": {"N": 14.7, "H": 2.3, "Mg": 4.5, "F": 14.4}}, "structure": {"cell": {"a": 7.24, "b": 5.687, "c": 5.641, "beta": 108.67}, "sites": [["N", "4e", 0.3133, 0.5033, 0.1311], ["H", "4e", 0.2102, 0.0921, 0.6809], ["H", "4e", 0.288, 0.6809, 0.1446], ["H", "4e", 0.2977, 0.0291, 0.4461], ["H", "4e", 0.453, 0.0331, 0.7434], ["Mg", "2a", 0, 0, 0], ["F", "4e", 0.0154, 0.2335, 0.7397], ["F", "4e", 0.289, 0.5188, 0.6307]], "relaxed_in": "r²SCAN+rVV10", "starting_structure": "a calculated one from the Materials Project"}, "ground_state": {"method": "r²SCAN+rVV10", "program": "our DFT code", "energy_above_hull_meV_per_atom": 0, "magnetic_order": "none"}, "notes_on_the_results": {"notes": ["The remaining notes are on the crystal's structure and ground state.", "The crystal's relaxation began in space group P2_1/c with 60 atoms in the primitive cell, and ended within 0.03 Å of a smaller cell in that group."]}, "run_times": {"this_property": ["Our DFT code, r²SCAN+rVV10 single point with Bader charges (30 atoms, 180 k-points): 13 s on 16 vCPUs (AMD EPYC)."]}}